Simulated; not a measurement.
{"material": "amorphous ZrSiO₄", "defect": "interstitial B", "method": "These results are calculated by density functional theory, in the hybrid HSE06 unless a key names another functional. The film is modelled by 6 periodic cells, with no surface, which were chosen from 8 for a low energy, a wide gap and few dangling bonds. First the learned potential PET-MAD-S 1.6 quenched them from the melt at about 70 K/ps, with springs to keep hot anions from pairing. r²SCAN then aged each by keeping whichever of over 100 local disturbances lowered it, and r²SCAN+rVV10 relaxed it to zero stress. Plain r²SCAN then relaxed its atoms once more. Each site is a random hollow of a cell. The film only relaxes about the defect, and isn't melted or annealed with it, so an impurity that was there during growth may be bonded otherwise. The search can move the defect by a bond or more, and to another place at each charge. Our plane-wave PAW DFT code relaxed each charge at fixed volume and spin, first in r²SCAN (500 eV) from distorted starts and from the neighbouring charges' structures, and then in HSE06 (450 eV) from the best of those, at Γ. Spin–orbit coupling and zero-point motion are left out. Charged cells have Kumagai and Oba's correction, and vertical levels that of Gake et al., both in our own code, with the film's dielectric constants from perturbation theory in r²SCAN, at Γ in one to three of its cells.", "known_error": "In our tests, mostly on vacancies, H and main-group guests in oxides and nitrides, a site's thermodynamic level in HSE06 moved by 0.05 eV in VASP at the same structures (root mean square), by 0.2 in a cell four times as large, and by 0.2 with 60% more starts, which moved a mean of six sites by 0.1. Most hardly moved, and a few by 1 eV or more. Those starts moved HSE06's vertical levels by 0.4 eV, and formation energies in both HSE06 and r²SCAN by 0.2, apart from two sites in Si₃N₄. Where we compared them, HSE06's gaps of such cells lay from about 1.5 eV under measured ones (SiO₂ and AlN) to about 1 over (Nb₂O₅), so whether a level near an edge is in a real film's gap isn't settled.", "check_against_measurements": "In HSE06, eleven vertical levels in amorphous oxides were 0.9 eV from measured absorption, photoemission and detrapping energies (root mean square), which misses our bar of 0.6, though an absorption also has the attraction that these leave out. The error in a change was 1.2 eV, against 2.1 for predicting none. HSE06's thermodynamic levels in two silicate glasses failed against redox potentials in melts: under 80% of pairs were in order, and changes were worse than predicting none. A melt compensates each charge and these cells don't, and the errors follow the defect's charge, by about 1 eV for each unit.", "definitions": "A level is the Fermi level at which two relaxed charges are equal in energy, whatever barrier lies between them. A vertical level keeps the atoms of its first charge, and has no attraction between electron and hole. Each method's edges are its own highest filled and lowest empty levels of the same cell with nothing added. They can be tail states, and they and the film's own traps can lie on the miscoordinated atoms that a fast quench leaves. U is the level at which a charge gains an electron less that at which it loses one. It is given only at sites where every carrier is on or beside the defect, and the spin on the B changes in both steps with no bond between anions made or broken, so its mean needn't be the difference of the mean levels. A carrier counts as spread if under about half of it lies in a sphere of 15 atoms' volume. So small a cell can't hold a shallow, hydrogen-like state. A state with no unpaired electron is spin-restricted. Each method has its own state of each charge, which is the lowest that it found, except that one with a spread carrier has to be 0.7 eV lower to count, and one with a carrier trapped elsewhere 0.5 eV. Charges that weren't tried can be lower, as the film itself can trap further carriers. A bond is any contact within 0.45 Å of the covalent radii's sum that no third atom bridges at over 80°. Formation energies have the Fermi level at the method's own valence edge, and exchange atoms with α-rhombohedral B. They leave out what the glass itself gained, where undoing the defect shows a gain. If the B held all the change, its formal valence would be the charge. An atom's spin or share is that in its Voronoi cell.", "charges_tried": ["+3", "+2", "+1"], "site": "1 of 6", "place_angstrom": [4.33, 9.2, 0.05], "the_host_cells_atoms_by_number_of_bonds_in_r2scan": {"O": {"2": 33, "3": 36, "4": 3}, "Si": {"4": 18}, "Zr": {"5": 2, "6": 8, "7": 8}}, "structure_before_relaxing_made_from_the_r2scan_host": {"lattice_angstrom": [[11.084, 0.265, -0.068], [0.266, 10.973, -0.042], [-0.077, -0.032, 11.637]], "positions_angstrom": {"O1": [9.82, 7.13, 3.69], "O2": [6.81, 10.39, -0.11], "O3": [0.65, 6.3, 7.88], "O4": [3.04, 5.74, 3.39], "O5": [5.1, 5.88, 1.93], "O6": [3.77, 9.4, 2.96], "O7": [9.84, 10.8, 1.28], "O8": [6.15, 8.23, 4.03], "O9": [10.54, 1.87, 10.4], "O10": [9.14, 4.56, 3.2], "O11": [3.61, 0.54, 6.44], "O12": [2.41, 5.33, 5.92], "O13": [9.44, 2.36, 5.81], "O14": [3.63, 9.75, 8.67], "O15": [0.62, 1.64, 1.38], "O16": [1.26, 1.11, 7.42], "O17": [5.19, 9.36, 6.3], "O18": [3.4, 1.99, 8.78], "O19": [8.19, 1.02, 10.53], "O20": [6.31, 7.93, 1.06], "O21": [9.7, 0.48, 8.25], "O22": [0.41, 2.14, 4.1], "O23": [9.75, 4.09, 0.67], "O24": [5.47, 8.5, 10.26], "O25": [9.22, 1.44, 3.34], "O26": [6.6, 11.03, 8.93], "O27": [5.15, 2.72, 3.49], "O28": [2.81, 7.47, 1.52], "O29": [5.91, 5.91, 10.99], "O30": [4.7, 3.52, 0.77], "O31": [2.58, 11.62, 3.25], "O32": [2.23, 10.15, 1.15], "O33": [3.21, 5.61, 11.14], "O34": [-0.2, 10.83, 5.17], "O35": [10.44, 7.26, 10.0], "O36": [5.66, 1.77, 10.92], "O37": [8.77, 8.61, 8.5], "O38": [7.02, 0.33, 2.56], "O39": [8.23, 7.01, 6.43], "O40": [6.8, 1.05, 5.56], "O41": [7.72, 5.67, 1.35], "O42": [0.64, 8.27, 0.5], "O43": [2.64, 7.86, 10.18], "O44": [11.5, 5.07, 9.98], "O45": [0.98, 8.96, 3.02], "O46": [5.12, 11.03, 4.19], "O47": [3.79, 7.74, 5.06], "O48": [10.28, 8.83, 6.35], "O49": [7.5, 3.05, 1.66], "O50": [4.28, 0.6, 1.42], "O51": [0.59, 4.91, 3.74], "O52": [8.47, 2.7, 8.61], "O53": [1.67, 10.47, 10.31], "O54": [1.19, 5.09, 0.95], "O55": [7.66, 9.38, 6.22], "O56": [7.71, 4.5, 6.45], "O57": [4.53, 4.56, 9.02], "O58": [5.95, 7.52, 7.99], "O59": [5.62, 3.04, 6.74], "O60": [8.12, 8.2, 10.94], "O61": [3.11, 2.89, 6.31], "O62": [2.38, 3.17, 2.58], "O63": [5.27, 5.6, 5.72], "O64": [3.52, 6.6, 7.83], "O65": [8.94, 9.84, 3.62], "O66": [9.41, 5.48, 8.22], "O67": [10.05, 5.34, 5.6], "O68": [1.21, 8.91, 8.28], "O69": [1.12, 7.1, 4.92], "O70": [1.86, 9.39, 5.95], "O71": [2.33, 3.05, 11.3], "O72": [10.15, 9.88, 10.37], "Si73": [9.38, 8.56, 10.0], "Si74": [1.81, 5.68, 4.46], "Si75": [3.42, 10.78, 2.12], "Si76": [9.24, 1.53, 9.41], "Si77": [8.89, 5.51, 6.68], "Si78": [2.78, 1.64, 7.34], "Si79": [8.79, 8.51, 6.91], "Si80": [10.12, 5.56, 3.99], "Si81": [6.32, 6.26, 0.89], "Si82": [6.64, 0.58, 10.47], "Si83": [10.74, 6.03, 8.91], "Si84": [1.71, 8.65, 1.64], "Si85": [10.19, 1.62, 4.61], "Si86": [8.52, 4.29, 1.71], "Si87": [2.29, 9.29, 9.44], "Si88": [1.38, 1.95, 2.82], "Si89": [8.92, 11.12, 2.53], "Si90": [6.65, 8.75, 11.36], "Zr91": [0.4, 3.31, -0.05], "Zr92": [5.95, 7.39, 5.97], "Zr93": [6.93, 10.21, 4.43], "Zr94": [1.34, 6.52, 11.27], "Zr95": [3.6, 9.84, 5.12], "Zr96": [5.77, 2.05, 1.76], "Zr97": [4.45, 6.58, 9.76], "Zr98": [10.69, 8.82, 4.27], "Zr99": [4.88, 1.88, 5.24], "Zr100": [4.35, 7.42, 3.09], "Zr101": [1.96, 7.36, 6.81], "Zr102": [3.2, 4.63, 1.51], "Zr103": [4.08, 3.05, 10.37], "Zr104": [0.37, 10.51, 7.14], "Zr105": [11.0, 0.06, 11.61], "Zr106": [4.13, 4.61, 6.97], "Zr107": [7.69, 2.56, 6.78], "Zr108": [5.52, 9.49, 8.31], "B109": [4.33, 9.2, 0.05]}}, "gap_in_hse06_ev": 5.65, "gap_in_r2scan_ev": 4.43, "levels": [{"charges": "+3/+2", "above_valence_edge_in_hse06_ev": 4.84, "below_conduction_edge_in_hse06_ev": 0.82, "above_valence_edge_in_r2scan_ev": 3.82}, {"charges": "+2/+1", "above_valence_edge_in_hse06_ev": 3.36, "below_conduction_edge_in_hse06_ev": 2.29, "above_valence_edge_in_r2scan_ev": 2.45}, {"charges": "+3/+1", "above_valence_edge_in_hse06_ev": 4.1, "below_conduction_edge_in_hse06_ev": 1.55, "above_valence_edge_in_r2scan_ev": 3.14}], "vertical_levels": [{"from_charge": "+2", "to_charge": "+3", "above_valence_edge_in_hse06_ev": 2.47, "below_conduction_edge_in_hse06_ev": 3.18}, {"from_charge": "+2", "to_charge": "+1", "above_valence_edge_in_hse06_ev": 5.42, "below_conduction_edge_in_hse06_ev": 0.23}, {"from_charge": "+1", "to_charge": "+2", "above_valence_edge_in_hse06_ev": -0.15, "below_conduction_edge_in_hse06_ev": 5.8, "notes_on_hse06": ["Here it lies within the valence band."]}], "u_by_charge_in_hse06_ev": {"+2": -1.48}, "gained_by_the_glass_itself_in_r2scan_ev": 0.02, "states_in_hse06": [{"charge": "+3", "unpaired_electrons": 0, "lowest_of_the_charges_tried_at_fermi_levels": "below 4.10 eV", "formation_energy_in_r2scan_ev": -7.26, "correction_included_in_hse06_ev": 0.96, "bonds_of_the_added_B": "O at 1.46, O at 1.47, O at 1.51, O at 1.52 Å", "other_minima": [{"uncorrected_energy_over_this_in_hse06_ev": 0.17, "unpaired_electrons": 0}], "unpaired_electrons_tried_in_either_method": [0], "starts": {"HSE06": 2, "r²SCAN": 14}, "largest_force_ev_per_angstrom": 0.022, "relaxed_positions_of_atoms_that_moved_over_0.15_angstrom": {"O1": [10.2, 7.44, 3.77], "O2": [6.53, 10.34, -0.12], "O3": [0.71, 6.58, 8.71], "O4": [3.18, 5.95, 3.4], "O5": [5.26, 5.77, 1.89], "O6": [4.15, 9.44, 2.92], "O7": [8.79, 11.62, 1.22], "O8": [6.41, 8.0, 4.22], "O9": [10.0, 2.24, 10.47], "O10": [9.2, 4.95, 3.23], "O11": [3.44, -0.14, 6.92], "O12": [2.72, 4.91, 5.83], "O13": [9.67, 2.14, 6.01], "O14": [3.38, 10.61, 9.52], "O15": [0.23, 1.32, 1.41], "O16": [1.25, 1.27, 7.08], "O17": [5.4, 9.3, 6.31], "O18": [3.53, 2.25, 8.13], "O19": [8.03, 0.78, 10.27], "O20": [6.19, 7.89, 1.14], "O21": [9.72, 0.7, 8.33], "O23": [9.96, 4.19, 0.92], "O24": [4.78, 8.41, 10.62], "O25": [8.97, 1.8, 3.54], "O26": [6.18, 10.82, 8.94], "O27": [4.63, 3.15, 2.94], "O28": [3.36, 7.74, 0.99], "O30": [4.4, 3.65, 0.37], "O32": [2.45, 10.08, 1.09], "O33": [3.3, 6.52, 10.57], "O34": [-0.3, 10.72, 4.93], "O35": [9.95, 7.01, 10.36], "O37": [9.07, 8.7, 8.66], "O38": [6.51, 1.28, 2.92], "O39": [8.27, 7.18, 6.61], "O40": [6.89, 1.16, 5.5], "O41": [7.91, 5.92, 1.17], "O42": [0.76, 7.78, 0.85], "O43": [2.28, 8.52, 10.59], "O44": [11.31, 4.98, 10.2], "O45": [1.64, 8.66, 3.11], "O46": [5.04, 11.03, 4.52], "O47": [4.09, 7.67, 5.0], "O48": [10.53, 8.81, 6.53], "O49": [7.41, 3.47, 1.59], "O50": [4.33, 0.77, 1.42], "O51": [0.8, 5.12, 3.8], "O52": [8.02, 2.7, 8.45], "O53": [0.88, 10.81, 10.68], "O54": [1.8, 5.03, 0.65], "O55": [8.06, 9.69, 6.39], "O56": [7.83, 4.66, 6.21], "O57": [4.15, 4.44, 9.04], "O58": [5.97, 7.86, 8.25], "O59": [5.7, 3.28, 6.05], "O60": [7.51, 8.12, 10.63], "O61": [3.38, 2.21, 5.68], "O62": [1.89, 3.01, 2.02], "O63": [5.12, 5.77, 7.13], "O64": [3.41, 7.88, 8.03], "O65": [8.34, 10.27, 3.47], "O67": [10.19, 5.61, 5.6], "O68": [1.19, 9.57, 8.43], "O69": [1.4, 7.06, 5.39], "O70": [1.74, 9.45, 5.87], "O71": [2.03, 2.56, 10.7], "O72": [9.72, 9.54, 11.13], "Si73": [9.06, 8.41, 10.25], "Si74": [2.06, 5.75, 4.62], "Si75": [3.57, 10.77, 2.05], "Si76": [8.98, 1.74, 9.31], "Si77": [8.97, 5.67, 6.62], "Si78": [2.84, 1.36, 6.96], "Si79": [8.99, 8.62, 7.08], "Si80": [10.33, 5.83, 3.99], "Si82": [6.44, 0.43, 10.38], "Si83": [10.52, 5.97, 9.21], "Si84": [1.98, 8.58, 1.52], "Si86": [8.63, 4.55, 1.73], "Si87": [1.95, 9.99, 9.88], "Si88": [1.2, 1.7, 2.68], "Si89": [8.31, 11.7, 2.72], "Si90": [6.24, 8.73, 11.4], "Zr91": [0.55, 3.26, 0.18], "Zr92": [5.92, 7.36, 6.25], "Zr93": [6.93, 10.15, 4.85], "Zr94": [1.27, 6.48, 11.1], "Zr95": [3.65, 9.64, 5.1], "Zr96": [5.75, 2.35, 1.31], "Zr97": [4.89, 6.38, 9.24], "Zr98": [11.3, 8.9, 4.42], "Zr99": [5.15, 2.0, 4.55], "Zr100": [4.82, 7.49, 3.04], "Zr101": [1.6, 7.83, 7.36], "Zr102": [3.38, 4.46, 1.9], "Zr103": [3.8, 2.75, 10.16], "Zr104": [0.2, 10.84, 7.03], "Zr105": [9.97, 0.44, 11.61], "Zr106": [4.07, 4.01, 6.96], "Zr107": [7.76, 2.7, 6.51], "Zr108": [4.74, 9.64, 8.32], "B109": [3.55, 7.89, -0.51]}}, {"charge": "+2", "unpaired_electrons": 1, "carriers": "on or beside the defect", "formation_energy_in_r2scan_ev": -3.44, "correction_included_in_hse06_ev": 0.6, "bonds_of_the_added_B": "O at 1.37, O at 1.38, O at 1.40 Å", "atoms_with_most_spin": [{"atom": "Zr97", "spin": 0.49, "from_the_added_atom_angstrom": 2.5, "bonds": "O at 2.01, O at 2.09, O at 2.11, O at 2.16, O at 2.24 Å"}, {"atom": "B109", "spin": 0.16}], "other_minima": [{"uncorrected_energy_over_this_in_hse06_ev": -0.29, "unpaired_electrons": 1, "carriers": "some trapped elsewhere in the film"}], "unpaired_electrons_tried_in_either_method": [1], "starts": {"HSE06": 2, "r²SCAN": 22}, "largest_force_ev_per_angstrom": 0.037, "relaxed_positions_of_atoms_that_moved_over_0.15_angstrom": {"O1": [10.09, 7.29, 3.68], "O3": [0.85, 6.56, 8.65], "O4": [3.37, 5.39, 3.81], "O5": [5.29, 5.69, 1.96], "O6": [4.02, 9.34, 3.15], "O7": [9.27, 11.06, 1.25], "O8": [6.47, 8.13, 4.21], "O9": [10.18, 2.23, 10.36], "O10": [9.29, 4.69, 3.28], "O11": [3.57, 0.0, 6.9], "O12": [2.42, 5.14, 6.26], "O13": [9.52, 2.53, 5.8], "O14": [3.46, 10.58, 9.37], "O15": [0.3, 1.37, 1.27], "O16": [1.26, 1.28, 7.25], "O17": [5.57, 9.37, 6.26], "O18": [3.57, 2.29, 8.24], "O19": [8.15, 0.86, 10.34], "O20": [6.21, 7.83, 1.13], "O21": [9.69, 0.74, 8.22], "O22": [0.4, 2.04, 3.95], "O23": [9.98, 4.12, 0.88], "O24": [4.98, 8.6, 10.56], "O25": [9.05, 1.63, 3.38], "O26": [6.34, 10.83, 8.95], "O27": [4.81, 2.92, 3.03], "O28": [2.99, 7.22, 2.04], "O29": [6.22, 5.76, 10.99], "O30": [4.5, 3.45, 0.54], "O31": [2.51, 11.46, 2.96], "O32": [2.74, 9.63, 1.04], "O33": [3.7, 6.55, 10.87], "O34": [-0.36, 10.92, 5.1], "O35": [9.94, 6.96, 10.21], "O37": [8.99, 8.72, 8.55], "O38": [6.77, 0.53, 2.79], "O39": [8.27, 7.2, 6.53], "O40": [6.84, 1.26, 5.42], "O41": [7.92, 5.76, 1.42], "O42": [0.96, 7.65, 0.53], "O43": [2.53, 8.37, 10.2], "O44": [11.43, 4.96, 10.11], "O45": [0.96, 8.95, 2.82], "O46": [4.98, 11.03, 4.51], "O47": [4.21, 7.51, 5.04], "O48": [10.52, 8.75, 6.44], "O51": [0.82, 5.01, 3.85], "O52": [8.04, 2.75, 8.47], "O53": [1.12, 10.66, 10.7], "O54": [2.0, 4.93, 0.53], "O55": [8.12, 9.75, 6.24], "O56": [7.72, 4.76, 6.24], "O57": [4.09, 4.49, 9.17], "O58": [6.02, 7.86, 8.21], "O59": [5.59, 3.28, 6.27], "O60": [7.63, 8.08, 10.66], "O61": [3.22, 2.38, 5.8], "O62": [1.96, 3.0, 2.05], "O63": [5.14, 5.76, 7.18], "O64": [3.41, 8.33, 7.32], "O66": [9.58, 5.43, 8.07], "O67": [10.19, 5.58, 5.6], "O68": [1.18, 9.48, 8.36], "O69": [1.44, 7.15, 5.1], "O70": [1.65, 9.53, 5.73], "O71": [2.12, 2.44, 10.76], "O72": [9.91, 9.52, 10.83], "Si73": [9.13, 8.37, 10.12], "Si74": [2.03, 5.65, 4.75], "Si75": [3.56, 10.56, 2.09], "Si76": [9.04, 1.79, 9.26], "Si77": [8.96, 5.68, 6.59], "Si78": [2.84, 1.42, 7.08], "Si79": [8.96, 8.65, 6.97], "Si80": [10.33, 5.71, 3.98], "Si81": [6.46, 6.14, 0.89], "Si82": [6.58, 0.42, 10.4], "Si83": [10.63, 5.96, 9.13], "Si84": [1.89, 8.36, 1.64], "Si86": [8.67, 4.35, 1.79], "Si87": [2.05, 9.9, 9.7], "Si88": [1.21, 1.67, 2.6], "Si89": [8.65, 11.29, 2.68], "Si90": [6.4, 8.73, 11.45], "Zr91": [0.61, 3.26, 0.13], "Zr92": [5.96, 7.36, 6.22], "Zr93": [6.94, 10.14, 4.66], "Zr94": [1.58, 6.37, 10.9], "Zr95": [3.66, 9.55, 5.29], "Zr96": [5.81, 2.05, 1.47], "Zr97": [5.25, 6.22, 9.29], "Zr98": [10.84, 9.02, 4.24], "Zr99": [5.0, 1.98, 4.79], "Zr100": [4.71, 7.37, 3.11], "Zr101": [1.59, 7.77, 7.06], "Zr102": [3.43, 4.42, 1.96], "Zr103": [3.89, 2.74, 10.29], "Zr104": [0.27, 10.79, 7.03], "Zr105": [10.17, 0.37, 11.46], "Zr106": [3.95, 4.12, 7.11], "Zr107": [7.66, 2.77, 6.52], "Zr108": [4.9, 9.66, 8.25], "B109": [3.86, 7.9, -1.14]}}, {"charge": "+1", "unpaired_electrons": 0, "carriers": "on or beside the defect", "lowest_of_the_charges_tried_at_fermi_levels": "above 4.10 eV", "formation_energy_in_r2scan_ev": -0.99, "correction_included_in_hse06_ev": 0.24, "bonds_of_the_added_B": "O at 1.31, O at 1.42, Si at 2.01 Å", "unpaired_electrons_tried_in_either_method": [0, 2], "starts": {"HSE06": 1, "r²SCAN": 43}, "largest_force_ev_per_angstrom": 0.032, "relaxed_positions_of_atoms_that_moved_over_0.15_angstrom": {"O1": [9.92, 7.1, 3.58], "O2": [6.9, 10.4, -0.66], "O3": [0.93, 6.34, 7.97], "O8": [6.13, 8.05, 4.0], "O9": [10.7, 1.84, 10.48], "O11": [3.8, 0.48, 6.55], "O13": [9.26, 2.29, 5.83], "O14": [4.91, 10.59, 9.08], "O16": [1.35, 1.06, 7.22], "O17": [5.28, 9.54, 5.73], "O18": [3.31, 2.17, 8.66], "O19": [8.3, 1.18, 10.57], "O20": [6.38, 8.06, 0.91], "O21": [9.89, 0.5, 8.33], "O24": [5.12, 8.55, 10.32], "O25": [9.1, 1.38, 3.41], "O26": [7.13, 11.82, 8.49], "O27": [5.35, 2.83, 3.43], "O29": [5.83, 6.06, 10.94], "O33": [3.13, 5.53, 11.28], "O36": [5.69, 1.83, 10.78], "O37": [8.91, 8.79, 8.41], "O39": [8.07, 7.05, 6.51], "O40": [6.57, 0.85, 5.78], "O42": [0.57, 8.25, 0.65], "O43": [2.42, 7.64, 10.22], "O45": [1.08, 9.01, 3.15], "O46": [5.07, 11.2, 3.98], "O51": [0.59, 4.81, 3.91], "O52": [8.82, 2.83, 8.64], "O53": [1.57, 10.33, 10.33], "O54": [1.19, 4.96, 1.09], "O55": [7.75, 9.54, 6.12], "O56": [7.68, 4.46, 6.81], "O57": [4.38, 4.59, 9.05], "O58": [6.1, 8.5, 7.83], "O60": [7.98, 8.07, 10.63], "O61": [3.18, 2.82, 6.1], "O62": [2.42, 3.06, 2.7], "O64": [3.89, 6.83, 7.74], "O66": [9.57, 5.66, 8.16], "O67": [9.81, 5.36, 5.53], "O68": [1.6, 8.99, 8.17], "O72": [10.03, 9.87, 10.51], "Si76": [9.42, 1.59, 9.44], "Si82": [6.78, 0.8, 10.2], "Si83": [10.89, 6.11, 8.91], "Si87": [2.38, 9.18, 9.6], "Si90": [6.61, 8.78, 11.12], "Zr92": [5.71, 7.51, 6.14], "Zr93": [6.79, 10.07, 4.26], "Zr94": [1.22, 6.47, 11.48], "Zr95": [3.48, 9.97, 4.92], "Zr97": [4.21, 6.47, 9.88], "Zr99": [4.93, 1.96, 5.11], "Zr101": [2.12, 7.41, 6.77], "Zr107": [7.69, 2.5, 7.03], "Zr108": [6.03, 10.45, 7.4], "B109": [4.44, 9.56, -2.02]}}]}